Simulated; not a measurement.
{"formula": "Rh2PtZn3", "space_group": "P-3m1", "property": "relaxed structure and formation energy", "method": {"name": "r²SCAN", "program": "our DFT code", "known_error": "On alloys and other crystals with few anions or none in our tests, it missed measured formation enthalpies by 0.05 eV per atom and volumes by 1.5% on average. Its competing phases and elements may have used any of our builds. Put on one zero, their energies agreed within 0.13 meV per atom in nine of ten, but about one magnetic run in fifty ended in another state."}, "notes": ["A learned potential took the relaxation's first steps, and DFT finished it. No distortion of lower symmetry was looked for, except any that an order of spins or orbitals brings, so the crystal may be unstable against one.", "The values with spin–orbit coupling rest on a further run, with no atom moved. All the others leave it out. In our tests on six compounds, our DFT code and VASP differed by 0.01 eV per atom on average in the coupling's effect on the formation energy.", "The hull is built from a list of measured and predicted phases of these elements, in the same method. Most of those were relaxed by a learned potential and then loosely by DFT, which in a few left the potential's cell as it was.", "In our tests the cohesive energies of 22 transition metals missed by 0.4 eV per atom on average, and a compound carries its elements' errors in proportion.", "The states at the Fermi level are averaged over about 0.1 eV.", "A label such as Rh1 counts that element's sites, in the structure's order.", "The formation energy is relative to fcc Rh, fcc Pt and hcp Zn.", "Our list of phases has no other structure of this formula, so none was compared."], "structure": {"cell": {"a": 4.244, "c": 10.398}, "sites": [["Rh", "1a", 0, 0, 0], ["Rh", "1b", 0, 0, 0.5], ["Rh", "2d", "1/3", "2/3", 0.1673], ["Pt", "2d", "1/3", "2/3", 0.6672], ["Zn", "2c", 0, 0, 0.2473], ["Zn", "2d", "1/3", "2/3", 0.4167], ["Zn", "2d", "1/3", "2/3", 0.9193]], "relaxed_in": "r²SCAN", "before_relaxation": {"source": "a calculated one from the Alexandria database", "space_group": "P-3m1", "cell": {"a": 4.298, "c": 10.503}, "sites": [["Rh", "1a", 0, 0, 0], ["Rh", "1b", 0, 0, 0.5], ["Rh", "2d", "1/3", "2/3", 0.1678], ["Pt", "2d", "1/3", "2/3", 0.667], ["Zn", "2c", 0, 0, 0.2475], ["Zn", "2d", "1/3", "2/3", 0.4168], ["Zn", "2d", "1/3", "2/3", 0.9192]]}}, "values": {"formation_energy_eV_per_atom": -0.536, "energy_above_hull_meV_per_atom": 0, "cohesive_energy_eV_per_atom": 4.03, "band_gap_eV": 0.0, "states_at_fermi_level_per_eV_per_atom": 0.34, "unenhanced_sommerfeld_coefficient_mJ_per_K2_per_mol_of_atoms": 0.8, "density_g_per_cm3": 12.23, "volume_Å3_per_atom": 13.51, "magnetic_order": "none", "formation_energy_with_spin_orbit_eV_per_atom": -0.524, "band_gap_with_spin_orbit_eV": 0.0, "states_at_fermi_level_with_spin_orbit_per_eV_per_atom": 0.35, "dimensions_of_bonding": 3, "is_polar": false, "nearest_neighbours_Å": {"Rh–Zn": 2.57, "Pt–Zn": 2.6}, "neighbours": {"Rh1": "8 Zn (2 at 2.57 and 6 at 2.59 Å) and 6 Rh at 3.00 Å", "Rh2": "8 Zn (6 at 2.60 and 2 at 2.63 Å) and 6 Pt at 3.00 Å", "Rh3": "8 Zn (1 at 2.58, 4 at 2.59 and 3 at 2.61 Å), 3 Pt at 2.99 Å and 3 Rh at 3.00 Å", "Pt": "8 Zn (4 at 2.60, 3 at 2.61 and 1 at 2.62 Å) and 6 Rh (3 at 2.99 and 3 at 3.00 Å)", "Zn1": "5 Rh (1 at 2.57, 3 at 2.59 and 1 at 2.63 Å), 3 Pt at 2.61 Å and 6 Zn (3 at 3.00 and 3 at 3.02 Å)", "Zn2": "4 Rh (1 at 2.59 and 3 at 2.60 Å), 4 Pt at 2.60 Å and 6 Zn (3 at 3.00 and 3 at 3.02 Å)", "Zn3": "7 Rh (1 at 2.58, 3 at 2.59 and 3 at 2.61 Å), 1 Pt at 2.62 Å and 6 Zn (3 at 2.97 and 3 at 3.00 Å)"}, "lowest_mixture_of_other_formulas": [{"formula": "Rh3PtZn4", "space_group": "R-3m", "share_of_atoms": 0.667, "formation_energy_eV_per_atom": -0.514, "structure_is_by_analogy": true}, {"formula": "RhPtZn2", "space_group": "Fm-3m", "share_of_atoms": 0.333, "formation_energy_eV_per_atom": -0.58, "structure_is_from": "the Materials Project"}], "energy_above_that_mixture_meV_per_atom": 0}, "notes_on_the_results": {"notes": ["The relaxed crystal is itself among the listed phases, one from Alexandria.", "No lower state came from starting with parallel spins."]}, "run_times": {"relaxation_and_ground_state": ["The learned potential PET-MAD, first guess at the structure, which DFT may not use (12 atoms): 14 s on 4 vCPUs (AMD EPYC).", "Our DFT code, r²SCAN single point, 5 runs (12 atoms): from 12 s (243 k-points, light settings) to 23 s (243 k-points, spin-polarised, light settings) on 4 vCPUs, summing to 95 s.", "Our DFT code, r²SCAN relaxation (12 atoms, 243 k-points, 4 steps): 6 s on 16 vCPUs (AMD EPYC).", "Our DFT code, r²SCAN single point with band energies (12 atoms, 243 k-points, bands at 192 k-points): 12 s on 16 vCPUs (AMD EPYC).", "Our DFT code, r²SCAN single point with density of states (12 atoms, 144 k-points, 1,152-point k-mesh for the density of states): 11 s on 16 vCPUs (AMD EPYC).", "Our DFT code, r²SCAN+SOC single point with density of states (12 atoms, 144 k-points, 1,152-point k-mesh for the density of states): 25 s on 16 vCPUs (AMD EPYC).", "Together these used 22 vCPU-minutes."]}}